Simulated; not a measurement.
{"material": "amorphous SiO₂/largely crystalline HfO₂ with an oxide layer of 75% Dy and 25% Sr", "family": "dipole layers between amorphous silica and largely crystalline hafnia", "design": {"dopant": "Dy", "codopant": "Sr", "share": 25}, "added_cations_1e14_per_cm2": {"Dy": 5.44, "Sr": 1.81}, "method": "Learned potentials made this structure. NEP89 quenched the two films, and PET-MAD relaxed them, and then, with every mass set to 25 u, melted the middle of the stack at 5000 K, held it at 3200 K for 4.5 ps, cooled it to 1400 K in 9 ps and then to 100 K, and relaxed it. r²SCAN in our DFT code at 500 eV (PAW, Γ point, dipole correction) then relaxed it for up to 12 steps, towards 0.12 eV/Å. Atoms tagged 0 stayed where the potentials put them, and those tagged 2 moved as one body. The undoped stacks' and crystalline oxides' values were calculated beforehand in our DFT code, with the same PAW files. A threshold shift is the vacuum step of a blank, which is the same stack with a layer of HfO₂, less this stack's. The learned potential is poor for open 4f shells, so it melted Y in place of Dy, and only the DFT relaxation tells the two apart. There Dy is trivalent, with its 4f electrons held in the core, so their levels are left out of the gap.", "check_against_measurements": "This method missed its check: for six elements, differences between mean shifts were 0.32 V off, where 0.25 was allowed and predicting no change gives 0.44. That supports a large change's direction, and not its size. The other quantities are unchecked. Measured with Dy alone, in other stacks: about −0.25 V from a 1 nm cap, of which an unknown share reached the interface (Van Elshocht et al., Journal of Vacuum Science and Technology B 27, 209, 2009). Measured with Sr alone, in other stacks: the most negative of five caps of unknown dose (Kirsch et al., Applied Physics Letters, 2008), whose shifts were 0.25 to 0.6 V in size (Sivasubramani et al., VLSI Symposium 2007).", "limits": "There is no silicon channel, gate metal or fixed charge, and the layer was put at the interface by hand. The potentials have no explicit long-range electrostatics. PET-MAD's energies favour large dipoles more than r²SCAN's do, so it probably exaggerates differences between layers. The slab's free faces can set its gap. The melt's height is fixed by an assumed volume for each oxide, which the added thickness mostly repeats.", "note": "This is one small glass. Its step scatters from glass to glass by 0.6 to 1.2 V, depending on the layer, so only the mean of many is a prediction. A state's shares are as our DFT code divides it among the atoms, and another division would give other shares.", "caution": "Some of these results are doubtful; see the notes after them.", "zero_of_the_shifts": "The blank only adds HfO₂ to HfO₂, which should shift nothing, yet its vacuum step lies 0.26 ± 0.05 V from that of the stack with no layer, for an unknown cause. So the zero of these shifts is unsure by about that much, and those from the blank were mostly more negative than the measured ones.", "threshold_shift_of_all_cells_V": {"mean": -0.654, "standard_error": 0.077, "cells": 128, "mean_from_the_stack_with_no_layer": -0.39}, "r2SCAN": {"vacuum_step_hafnia_less_silica_eV": -2.838, "slab_gap_eV": 3.017, "highest_filled_state_shares": {"O": 0.96, "Si": 0.03, "Hf": 0.0, "Sr": 0.0, "Dy": 0.01}, "lowest_empty_state_shares": {"O": 0.39, "Si": 0.0, "Hf": 0.61, "Sr": 0.0, "Dy": 0.0}, "threshold_shift_V": 1.288, "largest_force_left_eV_per_angstrom": 0.1, "dopants": {"Dy": {"effective_coordination_number": 4.77, "oxygen_bond_angstrom": 2.221, "share_of_its_oxygens_on_Si": 0.55, "share_of_its_oxygens_on_Hf": 0.36}, "Sr": {"effective_coordination_number": 5.05, "oxygen_bond_angstrom": 2.521, "share_of_its_oxygens_on_Si": 0.22, "share_of_its_oxygens_on_Hf": 0.67}}, "Si_O_Si_bridges": 43, "oxygens_on_one_Si": 10, "O_O_bonds": 0}, "structure_from_the_learned_potentials": {"cell_angstrom": [10.5, 10.5, 29.0], "elements": "O O Si O O O O O O O Si O O O Si Si O O Si Si O O Si Si O O Si O Si Si O Si Si Si Si Si O Si Si O Si O Si O O O O O Si O O O O O O Si O O O O O O O Si O O Si O O O O O Hf O O Hf O O O O O Hf Hf Hf O Hf O O O O Hf O O O Hf O O Hf Hf O O O O O O O Hf O O O Hf Hf Hf O O O O O O O O Hf O O O Hf Hf Hf O Hf O Hf O O Hf O O O O Hf Hf Hf O O O O O Sr Dy O O O O O O O Dy Dy Sr Dy Dy Dy O", "tags": "0101110100101101000010010111110001110000000001010000111101111101111110002112122122111122222122111122112112122111211221212211211212222112112212211111111111111111111", "positions_angstrom": [[8.918, 8.432, 8.234], [3.188, 0.949, 11.682], [9.775, 1.052, 7.0], [8.062, 10.124, 9.987], [6.748, 0.481, 13.977], [5.691, 0.427, 10.881], [4.837, 8.443, 7.832], [8.521, 6.339, 12.891], [6.283, 1.078, 8.448], [0.777, 1.049, 6.413], [4.523, 8.592, 13.643], [5.702, 6.305, 5.403], [0.58, 1.387, 11.2], [5.033, 6.659, 9.858], [7.134, 6.383, 6.276], [9.135, 7.822, 12.471], [3.78, 4.45, 5.148], [2.109, 9.531, 5.288], [1.842, 8.138, 6.129], [5.511, 2.351, 7.802], [3.572, 7.293, 14.01], [2.535, 3.349, 7.102], [4.111, 5.93, 5.799], [8.026, 3.796, 10.297], [6.579, 3.515, 7.579], [8.139, 9.029, 12.813], [0.656, 0.831, 9.682], [4.264, 4.543, 11.187], [7.327, 9.514, 14.147], [9.306, 9.078, 9.703], [4.159, 5.885, 7.423], [8.142, 3.76, 7.301], [2.794, 3.078, 8.671], [1.851, 1.792, 12.154], [2.661, 4.591, 11.079], [9.098, 4.772, 13.016], [8.94, 2.442, 6.701], [2.239, 0.499, 5.986], [9.228, 8.556, 6.643], [8.087, 7.658, 5.874], [5.133, 6.892, 8.266], [8.111, 5.044, 6.276], [3.501, 2.99, 5.838], [4.367, 2.756, 8.871], [4.866, 2.257, 6.328], [1.913, 1.705, 9.078], [2.849, 6.98, 5.48], [6.748, 4.749, 10.462], [3.508, 9.333, 8.161], [3.264, 0.193, 7.267], [6.653, 6.576, 7.818], [2.259, 8.384, 7.698], [9.349, 7.919, 10.861], [2.017, 5.969, 11.535], [2.143, 3.378, 12.031], [4.202, 10.336, 11.09], [0.204, 7.961, 6.186], [2.248, 4.291, 9.536], [7.614, 2.22, 10.406], [5.794, 6.216, 12.475], [4.316, 9.1, 12.138], [1.534, 1.477, 13.678], [8.663, 4.085, 8.812], [6.954, 0.813, 9.936], [3.557, 9.752, 9.712], [9.067, 4.122, 11.518], [5.489, 5.594, 11.051], [0.353, 9.701, 9.838], [0.054, 4.839, 13.736], [9.102, 10.183, 6.391], [2.8, 1.732, 5.055], [9.939, 0.973, 8.62], [10.248, 8.033, 23.518], [4.93, 0.01, 20.202], [8.12, 2.178, 16.614], [6.747, 2.785, 23.521], [1.451, 5.259, 20.248], [1.5, 4.078, 23.892], [3.247, 1.309, 22.131], [3.198, 5.224, 18.315], [10.246, 9.284, 21.935], [3.247, 2.783, 23.519], [4.954, 1.07, 18.108], [10.358, 9.277, 19.752], [1.513, 10.494, 20.232], [8.482, 6.305, 18.121], [8.498, 1.639, 23.945], [3.247, 6.56, 22.133], [6.748, 6.559, 22.132], [8.496, 9.328, 23.893], [8.498, 5.447, 22.42], [8.479, 10.135, 20.228], [10.248, 6.562, 22.129], [1.496, 1.637, 23.943], [1.461, 1.427, 18.446], [5.471, 4.15, 14.938], [9.99, 7.796, 18.308], [10.208, 3.847, 19.797], [3.248, 8.034, 23.52], [4.997, 1.637, 23.944], [5.056, 6.708, 16.556], [8.536, 5.251, 20.218], [10.247, 1.311, 22.132], [1.777, 2.215, 16.644], [4.944, 7.973, 19.971], [4.998, 6.887, 23.945], [5.108, 6.503, 18.486], [6.746, 9.283, 21.936], [10.246, 4.034, 21.938], [1.416, 9.389, 15.907], [6.598, 9.256, 19.801], [8.423, 1.362, 18.344], [6.749, 8.032, 23.52], [1.454, 6.593, 16.348], [10.289, 5.164, 18.218], [4.993, 4.078, 23.893], [8.494, 4.079, 23.895], [6.738, 10.448, 18.178], [6.748, 1.31, 22.133], [3.16, 10.405, 18.104], [8.5, 6.887, 23.945], [4.997, 0.197, 22.42], [7.071, 7.633, 18.723], [1.438, 2.737, 20.023], [3.247, 4.034, 21.935], [3.107, 3.975, 19.877], [6.868, 3.946, 19.845], [1.496, 0.198, 22.417], [5.007, 4.96, 20.235], [4.997, 5.448, 22.42], [4.997, 9.328, 23.893], [8.496, 0.198, 22.42], [6.747, 4.032, 21.937], [3.216, 7.688, 18.267], [3.211, 9.123, 19.759], [1.495, 9.328, 23.891], [6.082, 8.349, 14.147], [8.507, 2.655, 19.989], [3.248, 9.282, 21.935], [10.248, 2.783, 23.521], [1.432, 6.51, 18.456], [1.496, 5.448, 22.42], [1.496, 6.887, 23.945], [6.74, 5.126, 18.221], [3.564, 2.454, 18.714], [6.31, 2.386, 18.814], [4.768, 1.633, 16.244], [10.002, 3.766, 15.977], [1.542, 6.45, 13.446], [8.08, 4.057, 14.077], [1.449, 7.976, 19.933], [10.449, 7.915, 13.466], [10.209, 2.559, 18.217], [8.596, 6.321, 16.2], [3.994, 9.656, 14.753], [8.285, 9.272, 15.417], [2.524, 0.636, 15.306], [6.66, 2.35, 14.983], [3.649, 3.884, 16.309], [3.193, 8.036, 16.123], [10.077, 8.244, 15.834], [6.498, 5.948, 14.497], [10.234, 0.114, 18.268]]}, "structure_after_r2SCAN": {"cell_angstrom": [10.5, 10.5, 29.0], "elements": "O O Si O O O O O O O Si O O O Si Si O O Si Si O O Si Si O O Si O Si Si O Si Si Si Si Si O Si Si O Si O Si O O O O O Si O O O O O O Si O O O O O O O Si O O Si O O O O O Hf O O Hf O O O O O Hf Hf Hf O Hf O O O O Hf O O O Hf O O Hf Hf O O O O O O O Hf O O O Hf Hf Hf O O O O O O O O Hf O O O Hf Hf Hf O Hf O Hf O O Hf O O O O Hf Hf Hf O O O O O Sr Dy O O O O O O O Dy Dy Sr Dy Dy Dy O", "tags": "0101110100101101000010010111110001110000000001010000111101111101111110002112122122111122222122111122112112122111211221212211211212222112112212211111111111111111111", "positions_angstrom": [[8.918, 8.432, 8.234], [3.134, 1.03, 11.689], [9.775, 1.052, 7.0], [8.038, 10.167, 9.98], [6.43, 0.574, 13.835], [5.632, 0.453, 10.858], [4.837, 8.443, 7.832], [8.349, 6.399, 12.835], [6.283, 1.078, 8.448], [0.777, 1.049, 6.413], [4.303, 8.682, 13.622], [5.702, 6.305, 5.403], [0.52, 1.412, 11.188], [5.003, 6.693, 9.853], [7.134, 6.383, 6.276], [8.908, 7.898, 12.425], [3.78, 4.45, 5.148], [2.109, 9.531, 5.288], [1.842, 8.138, 6.129], [5.511, 2.351, 7.802], [3.319, 7.393, 13.95], [2.535, 3.349, 7.102], [4.111, 5.93, 5.799], [7.97, 3.823, 10.272], [6.579, 3.515, 7.579], [7.862, 9.059, 12.764], [0.647, 0.838, 9.681], [4.193, 4.608, 11.212], [7.055, 9.636, 14.072], [9.271, 9.118, 9.683], [4.159, 5.885, 7.423], [8.142, 3.76, 7.301], [2.794, 3.078, 8.671], [1.781, 1.879, 12.114], [2.597, 4.67, 11.026], [8.938, 4.848, 12.961], [8.94, 2.442, 6.701], [2.239, 0.499, 5.986], [9.228, 8.556, 6.643], [8.087, 7.658, 5.874], [5.133, 6.892, 8.266], [8.111, 5.044, 6.276], [3.501, 2.99, 5.838], [4.367, 2.756, 8.871], [4.866, 2.257, 6.328], [1.913, 1.717, 9.105], [2.849, 6.98, 5.48], [6.685, 4.764, 10.478], [3.508, 9.333, 8.161], [3.264, 0.193, 7.267], [6.653, 6.576, 7.818], [2.259, 8.384, 7.698], [9.223, 7.963, 10.847], [1.911, 6.041, 11.451], [2.053, 3.462, 11.964], [4.129, 10.406, 11.069], [0.204, 7.961, 6.186], [2.25, 4.332, 9.483], [7.554, 2.252, 10.427], [5.696, 6.323, 12.444], [4.193, 9.164, 12.109], [1.419, 1.658, 13.646], [8.663, 4.085, 8.812], [6.916, 0.837, 9.94], [3.502, 9.794, 9.702], [9.009, 4.175, 11.488], [5.432, 5.638, 11.042], [0.326, 9.708, 9.867], [-0.113, 4.943, 13.699], [9.102, 10.183, 6.391], [2.8, 1.732, 5.055], [9.939, 0.973, 8.62], [9.831, 8.235, 23.353], [4.539, 0.206, 20.051], [7.772, 2.31, 16.467], [6.33, 2.987, 23.355], [1.033, 5.465, 20.094], [1.083, 4.28, 23.727], [2.83, 1.512, 21.966], [2.763, 5.376, 18.131], [9.829, 9.487, 21.769], [2.83, 2.986, 23.353], [4.588, 1.256, 17.964], [9.952, 9.462, 19.581], [1.113, 10.692, 20.072], [8.093, 6.484, 17.922], [8.081, 1.842, 23.779], [2.83, 6.763, 21.967], [6.332, 6.762, 21.967], [8.079, 9.53, 23.727], [8.081, 5.65, 22.254], [8.075, 10.352, 20.065], [9.831, 6.764, 21.963], [1.079, 1.84, 23.777], [1.067, 1.606, 18.318], [5.247, 4.314, 14.855], [9.592, 7.961, 18.167], [9.806, 4.043, 19.633], [2.831, 8.236, 23.354], [4.58, 1.84, 23.779], [4.692, 6.855, 16.468], [8.132, 5.447, 20.065], [9.83, 1.513, 21.967], [1.443, 2.417, 16.554], [4.552, 8.178, 19.849], [4.581, 7.09, 23.779], [4.74, 6.687, 18.381], [6.33, 9.486, 21.771], [9.83, 4.237, 21.773], [1.123, 9.597, 15.834], [6.204, 9.436, 19.642], [8.016, 1.531, 18.211], [6.332, 8.235, 23.354], [1.085, 6.804, 16.228], [9.884, 5.329, 18.029], [4.576, 4.281, 23.728], [8.077, 4.282, 23.729], [6.335, 10.592, 18.008], [6.331, 1.513, 21.967], [2.808, 10.578, 17.933], [8.083, 7.09, 23.779], [4.58, 0.4, 22.254], [6.683, 7.788, 18.617], [1.042, 2.946, 19.862], [2.83, 4.236, 21.769], [2.705, 4.168, 19.705], [6.482, 4.129, 19.683], [1.079, 0.4, 22.252], [4.605, 5.162, 20.07], [4.58, 5.65, 22.255], [4.58, 9.53, 23.727], [8.079, 0.401, 22.254], [6.33, 4.235, 21.771], [2.842, 7.841, 18.171], [2.82, 9.318, 19.6], [1.078, 9.531, 23.725], [5.842, 8.446, 14.173], [8.12, 2.859, 19.85], [2.831, 9.485, 21.77], [9.831, 2.986, 23.355], [1.03, 6.695, 18.311], [1.08, 5.65, 22.255], [1.079, 7.09, 23.779], [6.365, 5.283, 18.057], [3.23, 2.614, 18.644], [5.983, 2.539, 18.659], [4.417, 1.823, 16.1], [9.777, 3.748, 15.826], [1.322, 6.569, 13.317], [7.904, 4.117, 13.996], [1.05, 8.186, 19.77], [10.214, 8.035, 13.427], [9.812, 2.706, 18.096], [8.179, 6.556, 16.015], [3.731, 9.755, 14.7], [8.036, 9.515, 15.336], [2.332, 0.802, 15.285], [6.372, 2.486, 14.808], [3.358, 4.117, 16.105], [2.842, 8.184, 16.024], [9.811, 8.44, 15.698], [6.336, 6.083, 14.467], [9.857, 0.272, 18.101]]}, "notes_on_the_results": {"known_limit": "Where our DFT code holds a lanthanide's 4f shell in the core, it uses pslibrary's PAW files with an added f projector. That projector was set by agreement with VASP, so a repeat in VASP isn't wholly independent. "}, "run_times": ["melt and quench of 2 cells with the learned potential PET-MAD, 64 runs (163 atoms): 3,008 to 5,317 s each on 4 vCPUs (AMD EPYC, Intel Xeon).", "r²SCAN relaxation in our DFT code, 128 runs (163 atoms): 132 to 800 s each on 16 vCPUs (AMD EPYC, Intel Xeon).", "HSE06 single point in our DFT code, 4 runs (163 atoms): 485 to 1,202 s each on 16 vCPUs (AMD EPYC, Intel Xeon)."]}